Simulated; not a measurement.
{"formula": "Rh3CuIn2", "space_group": "P4/mmm", "property": "Bader charges", "method": {"name": "r²SCAN, with Bader's analysis of the density", "program": "our DFT code", "known_error": "In our tests on over 100 crystals, our DFT code's and VASP's mean charges of an element differed by 0.01 e in the median, and by about 0.3 e at most, in perchlorates, where our DFT code's match a calculation with all the electrons."}, "notes": ["Sites are numbered by element in the order of the structure's list, and are given only where an element's atoms differ by 0.05 e or more.", "A Bader charge is not an oxidation state: in a salt it's usually smaller, and in an alloy it also counts how the atoms share the space.", "Our own script averages the atoms' charges, and gives any maximum of the density on a bond between two like atoms of a non-metal or metalloid to those atoms.", "Electrons between the atoms, as in an electride, count as an atom's unless the density has a maximum there."], "structure": {"cell": {"a": 3.157, "c": 9.139}, "sites": [["Rh", "1a", 0, 0, 0], ["Rh", "2g", 0, 0, 0.3506], ["Cu", "1d", 0.5, 0.5, 0.5], ["In", "2h", 0.5, 0.5, 0.1805]], "relaxed_in": "r²SCAN", "starting_structure": "a calculated one from the Alexandria database"}, "values": {"mean_charges_e": {"Rh": -0.53, "Cu": 0.18, "In": 0.71}, "charges_of_unlike_sites_e": {"Rh1": -0.67, "Rh2": -0.46}, "mean_basin_volumes_Å3": {"Rh": 17.0, "Cu": 11.2, "In": 14.4}}, "ground_state": {"method": "r²SCAN", "program": "our DFT code", "energy_above_hull_meV_per_atom": 36, "magnetic_order": "none"}, "run_times": {"this_property": ["Our DFT code, r²SCAN single point with Bader charges (6 atoms, 968 k-points): 14 s on 4 vCPUs (AMD EPYC)."]}}